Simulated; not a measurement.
{"formula": "SrMgF4", "space_group": "P2_1", "property": "an insulator's quasiparticle gap, with spin–orbit coupling", "method": {"name": "G₀W₀ with spin–orbit coupling, starting from the crystal as relaxed in r²SCAN", "program": "dft", "run_in": "G₀W₀ with spin–orbit coupling", "as_run": ["G₀W₀ from r²SCAN, by the DFT code, on the structure that r²SCAN relaxed in the DFT code, with the screening's full dependence on frequency and without phonons. Each band edge is then moved as spin–orbit coupling moves it in r²SCAN."], "by_quantity": ["band gap, least direct gap: G₀W₀ from r²SCAN, plus r²SCAN's shift by spin–orbit coupling"], "in_general": "One step of many-body perturbation theory corrects the band edges, usually r²SCAN's. With elements beyond Ni, each then moves as spin–orbit coupling moves it in r²SCAN. Excitons and phonons are left out. On 23 heavy-atom crystals it missed measured gaps by 0.2 eV on average and 0.9 at worst, mostly too wide. Beyond those, CsF's was 0.8 too narrow. Copper's filled d levels make gaps about 1 eV too narrow, probably partly because our basis is incomplete. The DFT code calculates the quasiparticle levels, and r²SCAN's with and without the coupling. Our own scripts extrapolate the first in plane waves and k-points, interpolate them onto the crystal's denser bands, and add the coupling's effect.", "caveats": ["Leaving out phonons usually makes such a gap too wide, but G₀W₀ itself can fall short here, and the two errors then partly cancel: against measured gaps with the phonons' narrowing removed, G₀W₀ from r²SCAN was 0.3 eV too narrow in MgO and 0.9 in LiF.", "No parameter was fitted to measurement, but r²SCAN is G₀W₀'s usual start here because it came nearest to measured gaps in tests, which may have included this crystal."]}, "notes": ["G₀W₀ from r²SCAN, by the DFT code, on the structure that r²SCAN relaxed in the DFT code, with the screening's full dependence on frequency and without phonons. Each band edge is then moved as spin–orbit coupling moves it in r²SCAN.", "Leaving out phonons usually makes such a gap too wide, but G₀W₀ itself can fall short here, and the two errors then partly cancel: against measured gaps with the phonons' narrowing removed, G₀W₀ from r²SCAN was 0.3 eV too narrow in MgO and 0.9 in LiF."], "values": {"band_gap_by_G₀W₀_plus_r²SCAN's_shift_by_spin–orbit_coupling_in_eV": 11.58, "least_direct_gap_by_G₀W₀_plus_r²SCAN's_shift_by_spin–orbit_coupling_in_eV": 11.58, "excess_of_the_least_direct_gap_over_the_band_gap_by_G₀W₀_plus_r²SCAN's_shift_by_spin–orbit_coupling_in_eV": 0}, "structure": {"cell": {"a": 7.473, "b": 16.888, "c": 7.801, "beta": 105}, "sites": [["Sr", "2a", 0.1576, 0, 0.1632], ["Sr", "2a", 0.1521, 0.67, 0.6604], ["Sr", "2a", 0.1681, 0.3349, 0.6652], ["Sr", "2a", 0.1821, 0.6799, 0.1679], ["Sr", "2a", 0.2151, 0.0187, 0.683], ["Sr", "2a", 0.2318, 0.3542, 0.1828], ["Mg", "2a", 0.3263, 0.8596, 0.4563], ["Mg", "2a", 0.3262, 0.8571, 0.9559], ["Mg", "2a", 0.3319, 0.1936, 0.9598], ["Mg", "2a", 0.3387, 0.1927, 0.4557], ["Mg", "2a", 0.3383, 0.5245, 0.4621], ["Mg", "2a", 0.3428, 0.5251, 0.9584], ["F", "2a", 0.0892, 0.9198, 0.8712], ["F", "2a", 0.0958, 0.5839, 0.3864], ["F", "2a", 0.0984, 0.9248, 0.4287], ["F", "2a", 0.1006, 0.2591, 0.9276], ["F", "2a", 0.113, 0.2598, 0.3744], ["F", "2a", 0.1118, 0.5888, 0.9134], ["F", "2a", 0.16, 0.7656, 0.4276], ["F", "2a", 0.171, 0.1002, 0.4007], ["F", "2a", 0.172, 0.4334, 0.9029], ["F", "2a", 0.177, 0.0989, 0.9388], ["F", "2a", 0.2124, 0.4256, 0.446], ["F", "2a", 0.2091, 0.756, 0.9098], ["F", "2a", 0.275, 0.1906, 0.6921], ["F", "2a", 0.2763, 0.859, 0.1942], ["F", "2a", 0.3372, 0.5467, 0.7099], ["F", "2a", 0.3495, 0.507, 0.2118], ["F", "2a", 0.3821, 0.8705, 0.7192], ["F", "2a", 0.3841, 0.2072, 0.2193], ["F", "2a", 0.4206, 0.9723, 0.4557], ["F", "2a", 0.4237, 0.9681, 0.0051], ["F", "2a", 0.4312, 0.3054, 0.9497], ["F", "2a", 0.4344, 0.634, 0.4464], ["F", "2a", 0.4515, 0.2982, 0.5249], ["F", "2a", 0.4521, 0.63, 0.0381]], "relaxed_in": "r²SCAN", "starting_structure": "a measured one from the Crystallography Open Database"}, "notes_on_the_results": {"notes": ["Band gap in G₀W₀, with spin–orbit coupling: 11.58 eV, direct, at Γ. Other k-points, in another valley or along a flat band, lie so near an edge in energy that whether the gap is direct is too close to tell. Taken at face value, the valence band is 0.02 eV lower at the zone-boundary point k = (0, 0, 0.5) than at Γ. Here k is in the reciprocal axes of the conventional cell. Without the coupling the band gap is 11.58 eV. The steps and the error that follow are of that gap.", "In r²SCAN, G₀W₀'s two edge states lie 7.72 eV apart. With bare exact exchange in place of r²SCAN's exchange and correlation they would lie 19.1 eV apart, so screening takes back 7.5 eV. The quasiparticles' weights Z are 0.82 at the top and 0.90 at the bottom.", "Convergence: 6 k-points, with the screening and the empty bands cut off at 100 eV, give an unconverged 10.80 eV. Extrapolating the mesh, from 3 and 6 points, changes that by −0.02 eV. Extrapolating the basis, by runs with harder PAW files and cutoffs of up to 260 eV on a coarser mesh, and by a remainder that is fitted to higher cutoffs in small cells, changes it by +0.80 eV. The numerical error is about ±0.16 eV, mostly from the basis."], "on_the_method": {"caveats": ["The numerical error is about ±0.16 eV, mostly from the basis."], "uncertainty_of_the_calculation": {"band gap": "0.16 eV"}}}, "run_times": {"this_calculation": ["G₀W₀@r²SCAN quasiparticle energies with their ground state, 4 runs (72 atoms): from 1.7 min (3 k-points, 2,447 bands, 100 eV screening cutoff) to 30 min (2 k-points, 9,340 bands, 260 eV screening cutoff) on 60 vCPUs, summing to 41 min.", "G₀W₀@r²SCAN quasiparticle energies with their ground state, 2 runs (72 atoms, 2 k-points): 50 s (2,447 bands, 100 eV screening cutoff) and 87 s (2,611 bands, 105 eV screening cutoff) on 16 vCPUs (AMD EPYC).", "r²SCAN single point with band energies (72 atoms, 12 k-points, bands at 3 k-points): 26 s on 16 vCPUs (AMD EPYC).", "r²SCAN+SOC single point with band energies (72 atoms, 12 k-points, with a search for the band edges over many further k-points): 4.3 min on 16 vCPUs (Intel Xeon).", "Together these used 43 vCPU-hours."]}}